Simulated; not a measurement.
{"formula": "Zr6In2ON", "space_group": "I4/mmm", "property": "electric field gradients and quadrupole couplings", "method": {"name": "r²SCAN", "program": "dft", "known_error": "In our tests on 74 crystals, 83 quadrupole couplings of various elements lay typically 10% from the measured ones, and within 25% four times in five, though small ones can be far off."}, "notes": ["The gradients are for atoms at rest. Vzz is the tensor's principal value of largest size. A coupling is the size of eQVzz/h, for the isotope's tabulated quadrupole moment Q (Stone, IAEA, INDC(NDS)-0833, 2021). A site's number counts its element's sites in the structure's order.", "Spin–orbit coupling is left out, which can move the gradients at and beside In. In our tests it moved some heavy elements' by next to nothing, and Bi's in Bi₂Se₃ by over half.", "At Zr1, Zr2, O and N, a coarser mesh of k-points may change the gradient by up to a quarter, or by 0.04 × 10²¹ V/m² where it is small."], "values": {"sites": {"Zr1": {"Vzz_1e21_V_per_m2": -4.1, "asymmetry": 0.0, "isotope": "91Zr", "quadrupole_coupling_size_MHz": 17.5, "highest_NQR_line_MHz": 5.24}, "Zr2": {"Vzz_1e21_V_per_m2": -12.0, "asymmetry": 0.32, "isotope": "91Zr", "quadrupole_coupling_size_MHz": 50.9, "highest_NQR_line_MHz": 15.0}, "In": {"Vzz_1e21_V_per_m2": 2.32, "asymmetry": 0.0, "Vzz_axis": "along c", "isotope": "115In", "quadrupole_coupling_size_MHz": 43.2, "highest_NQR_line_MHz": 7.21}, "O": {"Vzz_1e21_V_per_m2": 3.5, "asymmetry": 0.0, "isotope": "17O", "quadrupole_coupling_size_MHz": 2.17, "highest_NQR_line_MHz": 0.65}, "N": {"Vzz_1e21_V_per_m2": 2.96, "asymmetry": 0.0, "isotope": "14N", "quadrupole_coupling_size_MHz": 1.46, "highest_NQR_line_MHz": 1.1}}}, "structure": {"cell": {"a": 6.22, "c": 9.484}, "sites": [["Zr", "4e", 0, 0, 0.2519], ["Zr", "8h", 0.2515, 0.2515, 0], ["In", "4d", 0, 0.5, 0.25], ["O", "2a", 0, 0, 0], ["N", "2b", 0, 0, 0.5]], "relaxed_in": "r²SCAN", "starting_structure": "a calculated one from the Alexandria database"}, "ground_state": {"method": "r²SCAN", "program": "dft", "energy_above_hull_meV_per_atom": 101, "magnetic_order": "none"}, "notes_on_the_results": {"notes": ["By Löwdin's projections, In's p orbital along the axis of Vzz holds 0.87 electrons, and the two across it 0.89 each on average. These counts move charge from anions to cations, so they compare only between sites with like neighbours, and to about 0.03 electron. In our tests an imbalance of under 0.2 electron followed the gradient poorly."]}, "run_times": {"this_property": ["r²SCAN single point with electric field gradients (10 atoms, 13×13×13 k-mesh): 13 s on 16 vCPUs (AMD EPYC).", "r²SCAN single point with electric field gradients (10 atoms, 10×10×10 k-mesh): 22 s on 4 vCPUs (AMD EPYC).", "r²SCAN single point (10 atoms, 8×8×8 k-mesh): 18 s on 4 vCPUs (AMD EPYC).", "Together these used 6.1 vCPU-minutes."]}}